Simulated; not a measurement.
{"formula": "KSnAs", "space_group": "P6_3mc", "property": "second-order optical susceptibility", "method": {"name": "r²SCAN perturbation theory to third order, for the electrons at low frequency with the ions held, on the structure from r²SCAN+rVV10", "program": "The DFT code, with our own scripts for the figures over directions", "known_error": "In our tests on CdTe, ZnGeP₂, GaAs and ZnO, whose gaps in r²SCAN are under 1.5 eV, the largest entries were 1.2, 1.2, 1.35 and 3.2 times those measured with infrared light (ZnO's by Zu et al., arXiv:2304.14532), and a smaller entry was far rougher."}, "notes": ["The response has local fields but no excitons, and keeps r²SCAN's own gap, which is about 0.8 eV on its k-mesh, though a mesh can miss the band edges.", "d is half of χ⁽²⁾, in Voigt's notation with x along a and z along c. Symmetry, and Kleinman's at low frequency, gives the entries that aren't listed, and all change sign in the inverted crystal.", "A powder's d is Kurtz and Perry's root mean square over orientations, which ignores phase matching. The largest d is a size, without its sign.", "The values leave out spin–orbit coupling."], "caution": "The crystal's structure or ground state is in some doubt; see the notes after the results.", "structure": {"cell": {"a": 4.115, "c": 12.682}, "sites": [["K", "2b", "1/3", "2/3", 0], ["Sn", "2a", 0, 0, 0.2181], ["As", "2b", "1/3", "2/3", 0.3221]], "relaxed_in": "r²SCAN+rVV10", "starting_structure": "a measured one from the Crystallography Open Database"}, "values": {"powder_d_pm_per_V": 31.0, "largest_d_with_pump_and_harmonic_polarised_alike_pm_per_V": 70.4, "light_polarised_for_that_d": "along c", "d_pm_per_V": {"d33": -70.4, "d31": -3.05}, "refractive_indices_for_light_polarised": {"across c": 3.164, "along c": 2.493}, "miller_ratio_pm_per_V": 0.067}, "ground_state": {"method": "r²SCAN+rVV10", "program": "dft", "energy_above_hull_meV_per_atom": 0, "magnetic_order": "none"}, "notes_on_the_results": {"notes": ["Miller's ratio is the powder's d over the cube of the mean linear susceptibility. The run bounds its own numerical error at 0.21 pm/V in an entry of d.", "The remaining notes are on the crystal's structure and ground state.", "At its size, the gap in r²SCAN+rVV10 is typically 20 to 40% too narrow, by our tests, and can be under half the real one."]}, "run_times": {"this_property": ["r²SCAN DFPT Raman tensors and χ⁽²⁾ with their ground state (6 atoms, 72 k-points, 1,125-point k-mesh for the density and further k-points of its own for the field's response): 4.1 min on 16 vCPUs (AMD EPYC)."]}}